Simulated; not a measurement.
{"formula": "Sc3Ru2Cd", "space_group": "P4/mmm", "property": "Mössbauer parameters", "of": {"nucleus": "99Ru"}, "method": {"name": "r²SCAN", "program": "our DFT code", "known_error": "In our tests its isomer shifts missed 11 measured ones by 0.06 mm/s on average, of a range of 1.9."}, "notes": ["The parameters are for atoms at rest. Velocities are for the γ ray of 89.4 keV. The coupling is eQVzz, for the excited level's tabulated quadrupole moment Q of +231 mb (Stone, IAEA, INDC(NDS)-0833, 2021).", "The isomer shift is against Ru metal, from the density at the nucleus by a straight line that is fitted to the measured shifts of 11 sites. Four of those are complex ions, which we calculated in salts of our own choice. We haven't compared this nucleus's calculated couplings with measured ones."], "values": {"sites": {"Ru": {"isomer_shift_mm_per_s": -0.06, "quadrupole_coupling_mm_per_s": 0.27, "Vzz_1e21_V_per_m2": 3.52, "asymmetry": 0, "Vzz_axis": "along c"}}}, "structure": {"cell": {"a": 3.247, "c": 10.355}, "sites": [["Sc", "1a", 0, 0, 0], ["Sc", "2g", 0, 0, 0.2977], ["Ru", "2h", 0.5, 0.5, 0.1574], ["Cd", "1d", 0.5, 0.5, 0.5]], "relaxed_in": "r²SCAN", "starting_structure": "a calculated one, made by putting other elements into a structure from the Materials Project or the Crystallography Open Database and relaxing it with the learned potential PET-OMat"}, "ground_state": {"method": "r²SCAN", "program": "our DFT code", "energy_above_hull_meV_per_atom": 0, "magnetic_order": "none"}, "repeats": [{"of": "a Mössbauer calculation", "report": ["Mössbauer parameters of ⁹⁹Ru, by VASP in r²SCAN, for the crystal at rest and without moments. Every atom is held where it was in our DFT code's calculation of the quadrupole splitting.", "Ru: quadrupole coupling eQVzz +0.30 mm/s, from Vzz = +3.89 along c and η = 0.", "Vzz is in 10²¹ V/m², and the coupling is for Q = +231 mb, which is the excited level's.", "By ABINIT in r²SCAN, with every atom held where it was in our DFT code's calculation, the isomer shift of ⁹⁹Ru is −0.10 mm/s at Ru. ABINIT freezes the core electrons, so it has a straight-line calibration of its own, which misses 11 measured sites by 0.06 mm/s on average.", "ABINIT's shift is for our DFT code's structure, and comes from a line of its own, fitted to nearly the same measured crystals. The number of sites follows from the structure, which the repeat holds, so it isn't checked."]}], "notes_on_the_results": {"notes": ["By Löwdin's projections, Ru's d orbitals hold 7.60 electrons, and dxy + dx²−y² − (dxz + dyz)/2 − dz² is −0.04, with z along the axis of Vzz. These counts move charge from anions to cations, so they compare only between sites with like neighbours, and to about 0.03 electron. A positive imbalance makes Vzz more positive, but uneven p orbitals, which aren't counted, often outweigh it."]}, "run_times": {"this_property": ["Our DFT code, r²SCAN single point with electric field gradients (6 atoms, 3,610 k-points): 13 s on 16 vCPUs (Intel Xeon).", "Our DFT code, r²SCAN single point with electric field gradients (6 atoms, 1,734 k-points): 22 s on 4 vCPUs (Intel Xeon).", "Our DFT code, r²SCAN single point (6 atoms, 768 k-points): 22 s on 4 vCPUs (Intel Xeon).", "Together these used 6.4 vCPU-minutes."]}}